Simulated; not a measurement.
{"formula": "CrSnO2", "space_group": "R-3m", "property": "orbital make-up of the electronic states", "method": {"name": "r²SCAN+U (U = 1 eV on Cr), with Löwdin's projections of the states", "program": "our DFT code", "known_error": "In our tests on eleven compounds of Cr to Ni, VASP's U, which acts on other orbitals than our DFT code's, gave the d states 1 to 9 points more of the valence edge, in one made the lowest empty state another band's, and moved the d states' centre up by up to 0.4 eV and the anion's p down by up to 0.6 in the five where those were compared, while another choice of orbitals often changes a share by 10 to 60% of itself."}, "notes": ["Our DFT code projects the states on free atoms' orbitals, made orthogonal by Löwdin's method, and our own script averages over energy, so counts and shares are approximate.", "A shell's centre is the mean energy of the middle 80% of its filled states, over all its element's atoms, and its marks are the means around their 10% and 90% points. Its count includes its share of the bonds, so a formally empty shell has one too.", "What a shell has below the lowest energy that is counted, as in the 2s bands of N, O and F, is left out, so its count can be short.", "Energies are from the Fermi level, and states are counted down to −12 eV, or −17 for Sn 5s. A shell may have gaps between its marks, so its centre is a mean and needn't be a level. Weight in a distant band can pull a mark far out, and the centre too.", "The U lowers the filled states of the shell that it acts on and raises the empty ones, so these figures depend on its size.", "Densities of states are of both spins, and are converged to about 5%, except beside narrow peaks and in dips. Those at the Fermi level are averaged over about 0.1 eV, so beside a steep edge they take in its tail.", "The rest of the states lies in shells that aren't named, such as most elements' outer s, or in no orbital, as between the atoms. Most metals' empty p shells aren't projected on, so their neighbours' counts and shares take in part of that weight.", "These states are calculated without spin–orbit coupling, which would split Sn 5p.", "The remaining notes are on the crystal's structure and ground state.", "r²SCAN+U can choose the wrong magnetic order, or give one to a crystal that really has none."], "caution": "The crystal's structure or ground state is in some doubt; see the notes after the results.", "structure": {"cell": {"a": 3.062, "c": 19.649}, "sites": [["Cr", "3a", 0, 0, 0], ["Sn", "3b", 0, 0, 0.5], ["O", "6c", 0, 0, 0.3833]], "relaxed_in": "r²SCAN+U (U = 1 eV on Cr)", "starting_structure": "a calculated one from the Alexandria database"}, "values": {"filled_shells": {"Cr 3d": {"electrons_per_atom": 4.1, "centre_eV": -3.63, "lower_mark_eV": -6.7, "upper_mark_eV": -1.8}, "Sn 5s": {"electrons_per_atom": 1.5, "centre_eV": -6.73, "lower_mark_eV": -10.6, "upper_mark_eV": -1.1}, "Sn 5p": {"electrons_per_atom": 1.9, "centre_eV": -4.73, "lower_mark_eV": -9.1, "upper_mark_eV": -1.1}, "O 2p": {"electrons_per_atom": 5.0, "centre_eV": -5.06, "lower_mark_eV": -7.1, "upper_mark_eV": -2.8}}, "states_at_the_fermi_level_per_eV_per_atom": 0.096, "mean_states_per_eV_per_atom_in_ranges_from_the_fermi_level": {"−1.5 to 0 eV": 0.13, "−0.3 to 0 eV": 0.097, "0 to 0.3 eV": 0.094, "0 to 1.5 eV": 0.13}, "shares_at_the_fermi_level_percent": {"Sn 5p": 47, "Sn 5s": 30, "O 2p": 12, "Cr 3d": 6, "the rest": 5}, "states_at_the_fermi_level_per_eV_per_atom_of_its_element": {"Cr 3d": 0.022, "Sn 5s": 0.12, "Sn 5p": 0.18, "O 2p": 0.023}}, "ground_state": {"method": "r²SCAN+U", "program": "our DFT code", "energy_above_hull_meV_per_atom": 95, "magnetic_order": "ferromagnetic", "kind_of_order_is_decided_in_this_method": false}, "notes_on_the_results": {"notes": ["Within 1.5 eV of the Fermi level the density of states, per eV and atom and averaged over about 0.1 eV, is highest (0.33) at the upper end of that range. Within 1.5 eV of the Fermi level it is lowest (0.092) at +0.40 eV.", "The remaining notes are on the crystal's structure and ground state.", "The magnetic order is undecided, since the lowest states are too close to rank with confidence.", "The electrons with a U may settle in several states, and this is the lowest that a search found in this cell.", "The crystal comes out as a metal with its U, which suits insulators: a U favours moments, and an order of charges or orbitals that would open a gap can be missed."]}, "run_times": {"this_property": ["Our DFT code, r²SCAN+U single point with density of states (4 atoms, 13×13×13 k-mesh, 25×25×25 k-mesh for the density of states, spin-polarised): 24 s on 16 vCPUs (Intel Xeon)."]}}